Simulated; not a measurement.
{"formula": "Cs2Mg(SCN)4·2H2O", "space_group": "C2/c", "property": "band gap", "method": {"name": "HSE06, without phonons or spin–orbit coupling, but for the values that name the coupling", "program": "dft"}, "notes": ["Coordinates of k are in the reciprocal axes of the conventional cell."], "structure": {"cell": {"a": 15.512, "b": 11.355, "c": 11.187, "beta": 133.22}, "sites": [["Cs", "8f", 0.1472, 0.3679, 0.1597], ["Mg", "4a", 0, 0, 0], ["C", "8f", 0.0973, 0.2413, 0.4668], ["C", "8f", 0.2422, 0.1211, 0.117], ["O", "8f", 0.1078, 0.0525, 0.7471], ["N", "8f", 0.0553, 0.1512, 0.4578], ["N", "8f", 0.1484, 0.0911, 0.0616], ["H", "8f", 0.108, 0.1349, 0.772], ["H", "8f", 0.1119, 0.0067, 0.8238], ["S", "8f", 0.1267, 0.3417, 0.8045], ["S", "8f", 0.1523, 0.3674, 0.4817]], "relaxed_in": "r²SCAN+rVV10", "starting_structure": "a calculated one from the Materials Cloud three-dimensional crystals database, as copied in the data set Massive Atomic Diversity"}, "values": {"band_gap_eV": 5.11, "gap_type": "indirect, but nearly direct", "valence_top_at": "zone-boundary point k = (0, 1, 0)", "conduction_bottom_at": "zone-boundary point k = (0.5, 0.5, −0.5)", "least_direct_gap_eV": 5.12, "least_direct_gap_at": "zone-boundary point k = (0.5, 0.5, −0.5)", "band_gap_with_spin_orbit_eV": 5.11}, "ground_state": {"method": "r²SCAN+rVV10", "program": "dft", "energy_above_hull_meV_per_atom": 99, "band_gap_eV": 4.29, "magnetic_order": "none"}, "notes_on_the_results": {"notes": ["Spin–orbit coupling doesn't change the gap in r²SCAN on this structure, and so is taken not to change HSE06's."], "on_the_method": {"known_error": "In our tests on crystals other than halides to which it gave 4 to 6 eV, HSE06 missed 14 measured band gaps by 0.4 eV on average, nearly always too narrow, and 28 edges of absorption by as much, either way."}}, "run_times": {"this_property": ["HSE06 single point with band energies (42 atoms, 2×2×2 k-mesh, bands at 1 k-point): 26 s on 32 vCPUs (AMD EPYC).", "r²SCAN single point, 2 runs (42 atoms): 10 s (16 k-points) and 20 s (60 k-points) on 16 vCPUs (AMD EPYC).", "r²SCAN single point with band energies, 2 runs (42 atoms, 16 k-points): 22 s (bands at 55 k-points) and 27 s (bands at 53 k-points) on 16 vCPUs (AMD EPYC).", "r²SCAN+SOC single point with band energies (42 atoms, 16 k-points, with a search for the band edges over many further k-points): 48 s on 16 vCPUs (AMD EPYC).", "Together these used 48 vCPU-minutes.", "Of these, the runs added for a study of the band edges with spin–orbit coupling (methods run: r²SCAN, r²SCAN+SOC) used 34 vCPU-minutes.", "A calculation may also rest on runs that weren't added for it."]}}